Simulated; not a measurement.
{"material": "amorphous Al₁O₁.₂₉N₀.₁₄ on GaSb", "family": "amorphous insulators on silicon, germanium and other cubic channels", "design": {"channel": "GaSb", "host": "Al", "guest": null, "share": 0.3, "nitrogen": 0.1}, "what": "one periodic stack of amorphous Al₁O₁.₂₉N₀.₁₄ and GaSb(001), with two interfaces", "formula": "Al78Ga48N12O111Sb40", "method": "A stack is periodic, with two abrupt interfaces on GaSb(001), and has no native oxide, interlayer, hydrogen or fixed charge. Both of the channel's faces end in Ga. The insulator has just enough extra anions to take the electrons of the faces' cut bonds. The insulator was melted and quenched between the faces by the learned potential PET-MAD, with every mass set to 25 u, under restraints that keep the channel whole, its back bonds free of anions, the anions apart and the film unpolarised. Then r²SCAN relaxed it for up to about eight steps at one k-point, with the channel's inner planes held, and lined up the two sides by the potentials at their atoms. The insulator's edges are medians over 6 cells of the glass alone, which PET-MAD quenched and r²SCAN relaxed. They are from PBE0 with 1/ε∞ of exact exchange, in one snapshot of PET-MAD's zero-point and 300 K vibrations. The channel's edges are HSE06's at r²SCAN's lattice, with the valence edge raised as spin–orbit coupling raises r²SCAN's. The code is our DFT code, but for the channel's lattice and spin–orbit shift and the glass's ε∞, which are VASP's.", "check_against_measurements": {"summary": "This method failed its check, against internal photoemission from one group on 12 channels and photoemission from seven groups on silicon. Between channels, a change in the insulator's conduction edge over the channel's valence edge was 0.68 eV off (root mean square), where 0.5 was allowed and predicting no change gives 0.70. A change of insulator was 0.69 eV off for electrons, against 0.64, and 0.87 for holes, against 0.92. Without silica, both were about twice as far off as predicting no change. Against internal photoemission, the conduction edges of insulators other than silica lay 0.5 eV too low on silicon, on average, and 0.5 eV too high on germanium. Barriers for holes were 0.7 eV too high on average, and Al₂O₃'s and HfO₂'s on silicon 0.9 to 2.3 eV too high. Nine of the alloy channels weren't compared, SiGe among them. The channel's gap, which the barrier for electrons subtracts, is unchecked, as are the density, the permittivity and the bonds.", "properties": {}}, "caveats": ["The potential feels no long-range field, and it sets where the ions near the interface end up, and so the interface's dipole. Melting eight pairs again in r²SCAN moved their mean barriers by up to 0.7 eV, and the standard errors leave that out.", "A stack has a gap if r²SCAN gives it over 0.3 eV at its one k-point. The others are averaged in, and the mean is unsound if they are the majority.", "By our own rule, a cell is partly crystallised if its cations' strongest Bragg peak is over half a perfect crystal's. Glassy ones have 0.15 to 0.4 of it, and some lie between.", "The hybrid's gaps of these glasses can miss those of real films by about 2 eV either way. Silica's is 9.9 eV against a measured 8.9 (Afanas'ev and Stesmans, 2000)."], "against_photoemission": "This very pair wasn't compared. In the check's Al₂O₃ on GaSb, the insulator's conduction edge over the channel's valence edge is within 0.1 eV of one group's measured value, and the barrier for holes is 1.14 eV above what follows from that group's gap of the insulator. Nitrogen moves the valence edge, and this design may miss by another amount.", "this_stack": {"electron_barrier_ev": 1.981, "hole_barrier_ev": 3.982, "r2scan_gap_at_one_k_point_ev": 1.131}, "mean_of_all_stacks": {"electron_barrier_ev": 2.209, "hole_barrier_ev": 3.754, "percent_with_a_gap": 100.0}, "partly_crystallised": false, "strongest_bragg_peak_of_the_cations": 0.166, "mean_atom_of_the_channel_faces": {"bonds_to_insulator_anions": 2.062, "bonds_to_insulator_cations": 0.375, "bonds_along_the_face": 0.0, "share_with_under_four_bonds": 0.125}, "largest_force_left_ev_angstrom": 0.126, "quench_ps": 14.4, "structure_from_learned_potential": {"lattice_angstrom": [[12.272, 0.0, 0.0], [0.0, 12.272, 0.0], [0.0, 0.0, 33.319]], "sites_fractional": [["Ga", 0.9917, 0.0018, 0.4435], ["Ga", 0.2718, 0.2552, 0.4667], ["Ga", 0.0342, 0.5351, 0.4615], ["Ga", 0.2585, 0.7393, 0.4665], ["Ga", 0.5265, 0.0214, 0.469], ["Ga", 0.7292, 0.2364, 0.4573], ["Ga", 0.4724, 0.4791, 0.4581], ["Ga", 0.7619, 0.7173, 0.462], ["Sb", 0.1313, 0.373, 0.4204], ["Sb", 0.382, 0.1217, 0.418], ["Sb", 0.1336, 0.8686, 0.4115], ["Sb", 0.3725, 0.6265, 0.4128], ["Sb", 0.6213, 0.3784, 0.4145], ["Sb", 0.8622, 0.1323, 0.4077], ["Sb", 0.6308, 0.8685, 0.4228], ["Sb", 0.8926, 0.6261, 0.4107], ["Ga", 0.0052, 0.2573, 0.3689], ["Ga", 0.2547, 0.0038, 0.3688], ["Ga", 0.0046, 0.7557, 0.3651], ["Ga", 0.2463, 0.4966, 0.3692], ["Ga", 0.4987, 0.2494, 0.3693], ["Ga", 0.7412, 0.9897, 0.3685], ["Ga", 0.5057, 0.7545, 0.3704], ["Ga", 0.7533, 0.5025, 0.3693], ["Sb", 0.125, 0.125, 0.3223], ["Sb", 0.375, 0.375, 0.3223], ["Sb", 0.125, 0.625, 0.3223], ["Sb", 0.375, 0.875, 0.3223], ["Sb", 0.625, 0.125, 0.3223], ["Sb", 0.875, 0.375, 0.3223], ["Sb", 0.625, 0.625, 0.3223], ["Sb", 0.875, 0.875, 0.3223], ["Ga", 0.0, 0.0, 0.2762], ["Ga", 0.25, 0.25, 0.2762], ["Ga", 0.0, 0.5, 0.2762], ["Ga", 0.25, 0.75, 0.2762], ["Ga", 0.5, 0.0, 0.2762], ["Ga", 0.75, 0.25, 0.2762], ["Ga", 0.5, 0.5, 0.2762], ["Ga", 0.75, 0.75, 0.2762], ["Sb", 0.125, 0.375, 0.2302], ["Sb", 0.375, 0.125, 0.2302], ["Sb", 0.125, 0.875, 0.2302], ["Sb", 0.375, 0.625, 0.2302], ["Sb", 0.625, 0.375, 0.2302], ["Sb", 0.875, 0.125, 0.2302], ["Sb", 0.625, 0.875, 0.2302], ["Sb", 0.875, 0.625, 0.2302], ["Ga", 0.0, 0.25, 0.1842], ["Ga", 0.25, 0.0, 0.1842], ["Ga", 0.0, 0.75, 0.1842], ["Ga", 0.25, 0.5, 0.1842], ["Ga", 0.5, 0.25, 0.1842], ["Ga", 0.75, 0.0, 0.1842], ["Ga", 0.5, 0.75, 0.1842], ["Ga", 0.75, 0.5, 0.1842], ["Sb", 0.125, 0.125, 0.1381], ["Sb", 0.375, 0.375, 0.1381], ["Sb", 0.125, 0.625, 0.1381], ["Sb", 0.375, 0.875, 0.1381], ["Sb", 0.625, 0.125, 0.1381], ["Sb", 0.875, 0.375, 0.1381], ["Sb", 0.625, 0.625, 0.1381], ["Sb", 0.875, 0.875, 0.1381], ["Ga", 0.0028, 0.0053, 0.0862], ["Ga", 0.2363, 0.2606, 0.0907], ["Ga", 0.0071, 0.4957, 0.0923], ["Ga", 0.24, 0.7562, 0.0901], ["Ga", 0.4984, 0.0042, 0.093], ["Ga", 0.7464, 0.2522, 0.091], ["Ga", 0.5026, 0.5, 0.0903], ["Ga", 0.7451, 0.7548, 0.0946], ["Sb", 0.1428, 0.4041, 0.0406], ["Sb", 0.3735, 0.1338, 0.0494], ["Sb", 0.1304, 0.8786, 0.0371], ["Sb", 0.3726, 0.6292, 0.0458], ["Sb", 0.6202, 0.3697, 0.0426], ["Sb", 0.8738, 0.1461, 0.0406], ["Sb", 0.6287, 0.8844, 0.0477], ["Sb", 0.8773, 0.6338, 0.0528], ["Ga", 0.9638, 0.3332, 0.0081], ["Ga", 0.2874, 0.0058, 0.9956], ["Ga", 0.9563, 0.7731, 0.9986], ["Ga", 0.3548, 0.4949, 0.983], ["Ga", 0.456, 0.268, 0.9954], ["Ga", 0.7624, 0.9888, 0.9972], ["Ga", 0.4742, 0.7874, 0.0056], ["Ga", 0.7681, 0.4974, 0.0067], ["O", 0.9348, 0.7279, 0.5941], ["O", 0.5925, 0.7007, 0.5442], ["O", 0.5067, 0.4711, 0.9692], ["N", 0.3001, 0.0572, 0.9387], ["Al", 0.7266, 0.813, 0.6401], ["Al", 0.2598, 0.8947, 0.6193], ["Al", 0.1318, 0.9713, 0.6877], ["Al", 0.3502, 0.6446, 0.8437], ["Al", 0.087, 0.7673, 0.7347], ["Al", 0.8812, 0.8205, 0.5582], ["Al", 0.4106, 0.4754, 0.7858], ["O", 0.4977, 0.5999, 0.7879], ["O", 0.5809, 0.1092, 0.5654], ["O", 0.9931, 0.2107, 0.7929], ["Al", 0.682, 0.0698, 0.5307], ["Al", 0.8169, 0.7548, 0.7536], ["O", 0.0618, 0.0868, 0.9569], ["O", 0.6952, 0.534, 0.833], ["Al", 0.9612, 0.2552, 0.6101], ["O", 0.2209, 0.4717, 0.6237], ["Al", 0.7495, 0.5169, 0.7341], ["O", 0.7281, 0.6417, 0.7624], ["Al", 0.4975, 0.045, 0.861], ["O", 0.8196, 0.3041, 0.492], ["O", 0.6394, 0.1272, 0.4834], ["N", 0.2124, 0.1311, 0.7986], ["O", 0.6853, 0.4572, 0.6297], ["O", 0.0749, 0.8595, 0.9289], ["O", 0.4082, 0.9084, 0.9823], ["O", 0.1861, 0.841, 0.7069], ["O", 0.1489, 0.8091, 0.6209], ["O", 0.2151, 0.202, 0.5119], ["O", 0.9962, 0.7792, 0.8592], ["Al", 0.8703, 0.1816, 0.6916], ["O", 0.0965, 0.3295, 0.8369], ["O", 0.366, 0.8423, 0.652], ["O", 0.8485, 0.8215, 0.8002], ["Al", 0.8057, 0.2674, 0.5407], ["O", 0.725, 0.8516, 0.7333], ["Al", 0.9131, 0.9957, 0.6303], ["Al", 0.0694, 0.6993, 0.6121], ["O", 0.7257, 0.0172, 0.8042], ["Al", 0.4591, 0.0127, 0.5742], ["Al", 0.7064, 0.0541, 0.752], ["Al", 0.7454, 0.4221, 0.5857], ["Al", 0.1658, 0.6932, 0.816], ["Al", 0.5833, 0.8587, 0.7177], ["Al", 0.9908, 0.971, 0.9494], ["O", 0.5435, 0.6621, 0.6325], ["O", 0.4709, 0.0395, 0.81], ["O", 0.3317, 0.3514, 0.9891], ["O", 0.2981, 0.8218, 0.9218], ["Al", 0.6305, 0.8371, 0.5571], ["Al", 0.306, 0.1445, 0.6449], ["O", 0.7072, 0.4077, 0.7658], ["Al", 0.7463, 0.7271, 0.9485], ["O", 0.1045, 0.6267, 0.7229], ["O", 0.7645, 0.6713, 0.6488], ["O", 0.9989, 0.9565, 0.6701], ["O", 0.0199, 0.8016, 0.5309], ["Al", 0.6655, 0.3572, 0.6706], ["O", 0.7114, 0.0685, 0.9436], ["O", 0.3073, 0.5788, 0.9368], ["O", 0.6209, 0.1301, 0.8687], ["Al", 0.0998, 0.9183, 0.5218], ["O", 0.4703, 0.5215, 0.5134], ["O", 0.2206, 0.8769, 0.4983], ["O", 0.9046, 0.4323, 0.8169], ["O", 0.441, 0.3211, 0.5695], ["O", 0.6033, 0.8458, 0.6647], ["Al", 0.2524, 0.5548, 0.5811], ["O", 0.6258, 0.7711, 0.8224], ["O", 0.3346, 0.5027, 0.8303], ["O", 0.806, 0.7506, 0.5186], ["O", 0.9158, 0.958, 0.5788], ["O", 0.8904, 0.9381, 0.9109], ["O", 0.325, 0.918, 0.5733], ["O", 0.4328, 0.1223, 0.6811], ["Al", 0.569, 0.5879, 0.949], ["Al", 0.1638, 0.114, 0.9231], ["O", 0.712, 0.8618, 0.9568], ["Al", 0.3739, 0.7013, 0.9214], ["Al", 0.2438, 0.1065, 0.7418], ["O", 0.7821, 0.2874, 0.6837], ["O", 0.6735, 0.3185, 0.5589], ["O", 0.0687, 0.5716, 0.9365], ["Al", 0.3358, 0.857, 0.7053], ["O", 0.668, 0.9335, 0.5224], ["Al", 0.6438, 0.5833, 0.6527], ["Al", 0.9538, 0.8032, 0.9071], ["Al", 0.4508, 0.07, 0.7297], ["O", 0.3284, 0.5462, 0.7472], ["O", 0.1149, 0.0244, 0.556], ["Al", 0.1781, 0.8253, 0.8906], ["N", 0.7063, 0.3111, 0.9236], ["O", 0.5871, 0.2693, 0.6345], ["O", 0.3998, 0.1062, 0.6053], ["N", 0.497, 0.9253, 0.8931], ["N", 0.4528, 0.7853, 0.728], ["O", 0.2212, 0.2509, 0.9186], ["Al", 0.9709, 0.6234, 0.699], ["O", 0.9091, 0.9226, 0.9902], ["Al", 0.6307, 0.6368, 0.8019], ["Al", 0.1239, 0.0465, 0.8342], ["O", 0.1384, 0.5607, 0.7981], ["O", 0.2186, 0.2211, 0.6004], ["Al", 0.8794, 0.9165, 0.7029], ["O", 0.693, 0.6113, 0.9744], ["Al", 0.134, 0.2571, 0.7944], ["Al", 0.0625, 0.6617, 0.5254], ["O", 0.6724, 0.6952, 0.902], ["N", 0.4953, 0.2405, 0.938], ["Al", 0.3641, 0.1354, 0.8101], ["Al", 0.182, 0.5679, 0.9079], ["N", 0.8477, 0.0568, 0.7276], ["O", 0.4453, 0.9858, 0.5163], ["Al", 0.6404, 0.1797, 0.9206], ["Al", 0.19, 0.4514, 0.828], ["O", 0.6529, 0.1854, 0.7724], ["Al", 0.3983, 0.6778, 0.759], ["O", 0.7848, 0.2683, 0.8318], ["O", 0.5805, 0.0034, 0.7304], ["Al", 0.7688, 0.412, 0.8137], ["Al", 0.1801, 0.5062, 0.7464], ["O", 0.9059, 0.1407, 0.6381], ["Al", 0.729, 0.8803, 0.8216], ["O", 0.1772, 0.4445, 0.8825], ["Al", 0.3463, 0.8824, 0.5238], ["O", 0.8099, 0.9197, 0.6555], ["O", 0.5614, 0.3102, 0.7066], ["O", 0.3295, 0.988, 0.7275], ["Al", 0.9574, 0.0683, 0.5462], ["Al", 0.9323, 0.5613, 0.9412], ["O", 0.8783, 0.5354, 0.7177], ["Al", 0.7466, 0.9502, 0.917], ["O", 0.5901, 0.503, 0.9054], ["N", 0.8861, 0.4318, 0.9725], ["O", 0.3888, 0.1525, 0.8656], ["Al", 0.574, 0.3764, 0.9327], ["Al", 0.3008, 0.3425, 0.6017], ["O", 0.4876, 0.7053, 0.955], ["O", 0.3651, 0.6357, 0.5753], ["Al", 0.3592, 0.1921, 0.9166], ["Al", 0.4791, 0.2508, 0.6691], ["O", 0.9739, 0.5598, 0.51], ["Al", 0.0992, 0.4651, 0.6517], ["O", 0.6971, 0.5944, 0.4831], ["Al", 0.6957, 0.1554, 0.8237], ["O", 0.9901, 0.0011, 0.4986], ["Al", 0.9845, 0.0958, 0.758], ["O", 0.7455, 0.8196, 0.5878], ["Al", 0.3964, 0.403, 0.5301], ["Al", 0.8667, 0.6177, 0.6158], ["O", 0.2028, 0.3769, 0.777], ["O", 0.0452, 0.3279, 0.6436], ["O", 0.958, 0.3146, 0.8926], ["Al", 0.7223, 0.6354, 0.532], ["N", 0.8947, 0.7108, 0.9462], ["O", 0.8641, 0.3379, 0.584], ["O", 0.7852, 0.5588, 0.5728], ["O", 0.2219, 0.013, 0.6484], ["N", 0.937, 0.7751, 0.7194], ["O", 0.1306, 0.6282, 0.5708], ["O", 0.3598, 0.2968, 0.647], ["O", 0.0044, 0.9985, 0.8048], ["O", 0.6498, 0.5055, 0.6971], ["O", 0.1738, 0.9244, 0.8537], ["Al", 0.8417, 0.3679, 0.9215], ["N", 0.0026, 0.5856, 0.6445], ["Al", 0.7078, 0.5598, 0.8845], ["O", 0.8327, 0.5125, 0.9034], ["O", 0.3871, 0.7533, 0.5049], ["Al", 0.1119, 0.3085, 0.8893], ["Al", 0.594, 0.3137, 0.7577], ["Al", 0.9875, 0.8578, 0.8157], ["O", 0.4537, 0.6959, 0.8753], ["O", 0.9954, 0.214, 0.7148], ["O", 0.2158, 0.1887, 0.6952], ["Al", 0.3876, 0.9346, 0.9292], ["O", 0.0872, 0.785, 0.7869], ["O", 0.1494, 0.646, 0.4827], ["O", 0.1328, 0.4233, 0.7024], ["O", 0.101, 0.1342, 0.8757], ["O", 0.108, 0.0375, 0.7341], ["Al", 0.5567, 0.2443, 0.5838], ["Al", 0.5749, 0.8015, 0.8759], ["O", 0.3815, 0.1702, 0.7576], ["O", 0.49, 0.3628, 0.7866], ["Al", 0.1605, 0.1631, 0.5573], ["Al", 0.1055, 0.2803, 0.6921], ["Al", 0.941, 0.304, 0.8343], ["O", 0.2753, 0.4299, 0.5553], ["O", 0.705, 0.8925, 0.8725], ["O", 0.0126, 0.1947, 0.5652], ["O", 0.8147, 0.1231, 0.5422], ["Al", 0.4548, 0.6533, 0.5363], ["N", 0.2133, 0.6799, 0.87], ["O", 0.5254, 0.8808, 0.5898], ["Al", 0.4936, 0.7945, 0.6339], ["O", 0.3829, 0.3584, 0.4798], ["O", 0.3084, 0.7156, 0.7992]]}, "structure_after_r2scan": {"lattice_angstrom": [[12.272, 0.0, 0.0], [0.0, 12.272, 0.0], [0.0, 0.0, 33.319]], "sites_fractional": [["Ga", 0.9909, 0.9957, 0.4439], ["Ga", 0.268, 0.2477, 0.4672], ["Ga", 0.0295, 0.5251, 0.4616], ["Ga", 0.2534, 0.7306, 0.4664], ["Ga", 0.5218, 0.0129, 0.4683], ["Ga", 0.726, 0.2266, 0.4581], ["Ga", 0.4715, 0.4694, 0.4591], ["Ga", 0.7564, 0.7089, 0.4629], ["Sb", 0.1309, 0.3686, 0.4209], ["Sb", 0.3809, 0.1181, 0.4183], ["Sb", 0.134, 0.8651, 0.4115], ["Sb", 0.3739, 0.6198, 0.4145], ["Sb", 0.6211, 0.3722, 0.4156], ["Sb", 0.8621, 0.1274, 0.4084], ["Sb", 0.6287, 0.8623, 0.4233], ["Sb", 0.8911, 0.6223, 0.4116], ["Ga", 0.0039, 0.2552, 0.3691], ["Ga", 0.2537, 0.0026, 0.3686], ["Ga", 0.0016, 0.7528, 0.3655], ["Ga", 0.2452, 0.4949, 0.3696], ["Ga", 0.4974, 0.2477, 0.3692], ["Ga", 0.7393, 0.9862, 0.3687], ["Ga", 0.5032, 0.7511, 0.3706], ["Ga", 0.7509, 0.4997, 0.3696], ["Sb", 0.125, 0.125, 0.3223], ["Sb", 0.375, 0.375, 0.3223], ["Sb", 0.125, 0.625, 0.3223], ["Sb", 0.375, 0.875, 0.3223], ["Sb", 0.625, 0.125, 0.3223], ["Sb", 0.875, 0.375, 0.3223], ["Sb", 0.625, 0.625, 0.3223], ["Sb", 0.875, 0.875, 0.3223], ["Ga", 0.0, 0.0, 0.2762], ["Ga", 0.25, 0.25, 0.2762], ["Ga", 0.0, 0.5, 0.2762], ["Ga", 0.25, 0.75, 0.2762], ["Ga", 0.5, 0.0, 0.2762], ["Ga", 0.75, 0.25, 0.2762], ["Ga", 0.5, 0.5, 0.2762], ["Ga", 0.75, 0.75, 0.2762], ["Sb", 0.125, 0.375, 0.2302], ["Sb", 0.375, 0.125, 0.2302], ["Sb", 0.125, 0.875, 0.2302], ["Sb", 0.375, 0.625, 0.2302], ["Sb", 0.625, 0.375, 0.2302], ["Sb", 0.875, 0.125, 0.2302], ["Sb", 0.625, 0.875, 0.2302], ["Sb", 0.875, 0.625, 0.2302], ["Ga", 0.0, 0.25, 0.1842], ["Ga", 0.25, 0.0, 0.1842], ["Ga", 0.0, 0.75, 0.1842], ["Ga", 0.25, 0.5, 0.1842], ["Ga", 0.5, 0.25, 0.1842], ["Ga", 0.75, 0.0, 0.1842], ["Ga", 0.5, 0.75, 0.1842], ["Ga", 0.75, 0.5, 0.1842], ["Sb", 0.125, 0.125, 0.1381], ["Sb", 0.375, 0.375, 0.1381], ["Sb", 0.125, 0.625, 0.1381], ["Sb", 0.375, 0.875, 0.1381], ["Sb", 0.625, 0.125, 0.1381], ["Sb", 0.875, 0.375, 0.1381], ["Sb", 0.625, 0.625, 0.1381], ["Sb", 0.875, 0.875, 0.1381], ["Ga", 0.0036, 0.004, 0.0864], ["Ga", 0.2387, 0.2587, 0.0908], ["Ga", 0.0079, 0.4948, 0.0924], ["Ga", 0.2424, 0.7529, 0.09], ["Ga", 0.5, 0.0024, 0.0929], ["Ga", 0.749, 0.2486, 0.0909], ["Ga", 0.5043, 0.4981, 0.0909], ["Ga", 0.7457, 0.7543, 0.0945], ["Sb", 0.1469, 0.403, 0.0412], ["Sb", 0.3722, 0.1288, 0.0494], ["Sb", 0.1315, 0.8749, 0.0371], ["Sb", 0.3744, 0.6242, 0.0461], ["Sb", 0.62, 0.3648, 0.043], ["Sb", 0.8763, 0.1412, 0.0399], ["Sb", 0.6304, 0.883, 0.0472], ["Sb", 0.8769, 0.6301, 0.0529], ["Ga", 0.9679, 0.3286, 0.0101], ["Ga", 0.2872, 0.999, 0.9961], ["Ga", 0.9599, 0.7677, 0.9991], ["Ga", 0.357, 0.4879, 0.9843], ["Ga", 0.4567, 0.2613, 0.996], ["Ga", 0.7676, 0.9823, 0.9967], ["Ga", 0.4785, 0.7804, 0.0064], ["Ga", 0.7691, 0.4909, 0.008], ["O", 0.9315, 0.7123, 0.5951], ["O", 0.5909, 0.6843, 0.5458], ["O", 0.507, 0.464, 0.9692], ["N", 0.303, 0.0488, 0.9394], ["Al", 0.7269, 0.7975, 0.641], ["Al", 0.2596, 0.8788, 0.6193], ["Al", 0.135, 0.9586, 0.6874], ["Al", 0.353, 0.6302, 0.8443], ["Al", 0.0873, 0.7512, 0.734], ["Al", 0.8782, 0.8055, 0.5591], ["Al", 0.4131, 0.4594, 0.7871], ["O", 0.4996, 0.5842, 0.7892], ["O", 0.5845, 0.0884, 0.5657], ["O", 0.9983, 0.1933, 0.7949], ["Al", 0.6817, 0.0524, 0.5296], ["Al", 0.8155, 0.7382, 0.7531], ["O", 0.0675, 0.0762, 0.9588], ["O", 0.701, 0.5192, 0.8339], ["Al", 0.9563, 0.2413, 0.6108], ["O", 0.2184, 0.4578, 0.6241], ["Al", 0.7506, 0.4992, 0.7349], ["O", 0.7291, 0.6241, 0.763], ["Al", 0.5024, 0.0309, 0.8623], ["O", 0.8119, 0.2936, 0.4943], ["O", 0.6373, 0.1137, 0.4834], ["N", 0.217, 0.111, 0.7994], ["O", 0.6847, 0.4407, 0.6319], ["O", 0.0783, 0.8503, 0.9269], ["O", 0.4081, 0.9003, 0.9841], ["O", 0.1867, 0.8264, 0.7069], ["O", 0.1485, 0.7935, 0.6214], ["O", 0.2113, 0.193, 0.5126], ["O", 0.9901, 0.7631, 0.8588], ["Al", 0.8695, 0.1654, 0.6928], ["O", 0.1035, 0.3086, 0.841], ["O", 0.366, 0.8265, 0.652], ["O", 0.8475, 0.8046, 0.7995], ["Al", 0.7947, 0.2516, 0.5423], ["O", 0.7207, 0.8337, 0.7347], ["Al", 0.9123, 0.9815, 0.6305], ["Al", 0.0666, 0.6845, 0.6124], ["O", 0.7273, 0.0014, 0.8046], ["Al", 0.4617, 0.998, 0.5737], ["Al", 0.7073, 0.0374, 0.7524], ["Al", 0.736, 0.404, 0.5865], ["Al", 0.1687, 0.6828, 0.8167], ["Al", 0.5822, 0.8428, 0.7177], ["Al", 0.9941, 0.963, 0.9481], ["O", 0.5398, 0.6438, 0.635], ["O", 0.4749, 0.0205, 0.8117], ["O", 0.3316, 0.3443, 0.9896], ["O", 0.3008, 0.8127, 0.9228], ["Al", 0.631, 0.8208, 0.5572], ["Al", 0.3078, 0.1334, 0.6435], ["O", 0.7109, 0.3912, 0.7678], ["Al", 0.7498, 0.7173, 0.9493], ["O", 0.1052, 0.6106, 0.7229], ["O", 0.7628, 0.6549, 0.6496], ["O", 0.0019, 0.9438, 0.6698], ["O", 0.016, 0.7881, 0.5318], ["Al", 0.6631, 0.3392, 0.6716], ["O", 0.715, 0.0581, 0.9442], ["O", 0.3091, 0.572, 0.9383], ["O", 0.6251, 0.1173, 0.8697], ["Al", 0.0946, 0.905, 0.5218], ["O", 0.4676, 0.5097, 0.5149], ["O", 0.2174, 0.8638, 0.5002], ["O", 0.9117, 0.4143, 0.8196], ["O", 0.4344, 0.3085, 0.5711], ["O", 0.6024, 0.8301, 0.6648], ["Al", 0.2493, 0.5417, 0.5813], ["O", 0.6275, 0.7543, 0.8234], ["O", 0.337, 0.4873, 0.8317], ["O", 0.8022, 0.7351, 0.5201], ["O", 0.9135, 0.944, 0.5794], ["O", 0.8914, 0.9278, 0.9112], ["O", 0.3263, 0.9131, 0.5745], ["O", 0.4295, 0.1104, 0.6805], ["Al", 0.5717, 0.58, 0.9489], ["Al", 0.1641, 0.0993, 0.9221], ["O", 0.7155, 0.8517, 0.9575], ["Al", 0.3772, 0.6927, 0.9221], ["Al", 0.2452, 0.0909, 0.7422], ["O", 0.7782, 0.2692, 0.6863], ["O", 0.6644, 0.2998, 0.5611], ["O", 0.072, 0.5579, 0.9392], ["Al", 0.3362, 0.8407, 0.7054], ["O", 0.6682, 0.9159, 0.5222], ["Al", 0.6424, 0.5666, 0.6543], ["Al", 0.9548, 0.7932, 0.9068], ["Al", 0.4514, 0.055, 0.7282], ["O", 0.33, 0.5287, 0.7486], ["O", 0.1118, 0.0114, 0.5558], ["Al", 0.1844, 0.8131, 0.8903], ["N", 0.7085, 0.3015, 0.9261], ["O", 0.5805, 0.2543, 0.6366], ["O", 0.4163, 0.1064, 0.6038], ["N", 0.5007, 0.9124, 0.895], ["N", 0.4521, 0.7695, 0.7285], ["O", 0.2174, 0.2375, 0.9161], ["Al", 0.9706, 0.6063, 0.6993], ["O", 0.9126, 0.9163, 0.9899], ["Al", 0.6337, 0.6204, 0.8028], ["Al", 0.1294, 0.0174, 0.8324], ["O", 0.1414, 0.5479, 0.7991], ["O", 0.2212, 0.2034, 0.6006], ["Al", 0.8848, 0.9019, 0.7029], ["O", 0.6945, 0.6027, 0.9754], ["Al", 0.139, 0.2377, 0.7976], ["Al", 0.0595, 0.6489, 0.5255], ["O", 0.6748, 0.6834, 0.9032], ["N", 0.4962, 0.232, 0.9384], ["Al", 0.3685, 0.1159, 0.8104], ["Al", 0.1841, 0.5627, 0.9097], ["N", 0.8496, 0.0398, 0.7286], ["O", 0.443, 0.9754, 0.5163], ["Al", 0.6434, 0.1701, 0.9216], ["Al", 0.1918, 0.4381, 0.8286], ["O", 0.6558, 0.17, 0.7735], ["Al", 0.4001, 0.661, 0.7594], ["O", 0.7905, 0.2511, 0.8334], ["O", 0.5807, 0.9892, 0.7299], ["Al", 0.7757, 0.396, 0.815], ["Al", 0.1807, 0.4907, 0.7472], ["O", 0.9036, 0.126, 0.6393], ["Al", 0.7297, 0.8639, 0.8214], ["O", 0.1774, 0.4416, 0.8831], ["Al", 0.3443, 0.8719, 0.5245], ["O", 0.8121, 0.903, 0.6565], ["O", 0.5588, 0.2969, 0.7088], ["O", 0.3305, 0.9726, 0.7268], ["Al", 0.9541, 0.0553, 0.5466], ["Al", 0.9348, 0.5526, 0.9431], ["O", 0.8801, 0.5185, 0.7194], ["Al", 0.7473, 0.939, 0.917], ["O", 0.5948, 0.4923, 0.9062], ["N", 0.8882, 0.4253, 0.9747], ["O", 0.3927, 0.1388, 0.8658], ["Al", 0.5755, 0.3671, 0.9334], ["Al", 0.2992, 0.3299, 0.6015], ["O", 0.4903, 0.6975, 0.9557], ["O", 0.3621, 0.6235, 0.5768], ["Al", 0.3605, 0.1809, 0.9163], ["Al", 0.4735, 0.2419, 0.6716], ["O", 0.9706, 0.5471, 0.5107], ["Al", 0.0975, 0.4496, 0.6523], ["O", 0.6925, 0.5835, 0.4825], ["Al", 0.6998, 0.1393, 0.8243], ["O", 0.9847, 0.9873, 0.499], ["Al", 0.9865, 0.0804, 0.7585], ["O", 0.7439, 0.8058, 0.5891], ["Al", 0.3947, 0.3904, 0.5308], ["Al", 0.8639, 0.6002, 0.6159], ["O", 0.2022, 0.3607, 0.7794], ["O", 0.0425, 0.3123, 0.6446], ["O", 0.9626, 0.3043, 0.8963], ["Al", 0.7194, 0.618, 0.5319], ["N", 0.8988, 0.7021, 0.9473], ["O", 0.8566, 0.321, 0.5856], ["O", 0.7796, 0.5412, 0.5736], ["O", 0.2267, 0.9996, 0.6481], ["N", 0.9367, 0.7589, 0.719], ["O", 0.1277, 0.6147, 0.571], ["O", 0.3554, 0.2851, 0.648], ["O", 0.0065, 0.9781, 0.8032], ["O", 0.649, 0.4895, 0.699], ["O", 0.1816, 0.8913, 0.8474], ["Al", 0.8436, 0.3589, 0.9244], ["N", 0.0004, 0.5695, 0.645], ["Al", 0.7124, 0.5485, 0.8852], ["O", 0.8363, 0.5025, 0.9053], ["O", 0.3856, 0.7423, 0.5069], ["Al", 0.112, 0.3156, 0.8937], ["Al", 0.5966, 0.2984, 0.7594], ["Al", 0.9856, 0.8384, 0.8146], ["O", 0.4556, 0.6831, 0.8761], ["O", 0.9941, 0.1984, 0.7162], ["O", 0.2148, 0.1744, 0.6966], ["Al", 0.3908, 0.9252, 0.9308], ["O", 0.0852, 0.7655, 0.7861], ["O", 0.1459, 0.6355, 0.483], ["O", 0.1327, 0.4075, 0.7033], ["O", 0.1002, 0.0862, 0.8763], ["O", 0.1098, 0.0221, 0.7343], ["Al", 0.5358, 0.2134, 0.5878], ["Al", 0.5774, 0.7888, 0.8765], ["O", 0.3854, 0.152, 0.7582], ["O", 0.4931, 0.3471, 0.789], ["Al", 0.1573, 0.1498, 0.5575], ["Al", 0.1038, 0.2648, 0.6932], ["Al", 0.9463, 0.285, 0.8363], ["O", 0.2721, 0.418, 0.5554], ["O", 0.7069, 0.8796, 0.8724], ["O", 0.0108, 0.1804, 0.5668], ["O", 0.8127, 0.108, 0.5421], ["Al", 0.4519, 0.6413, 0.5374], ["N", 0.2165, 0.6683, 0.8708], ["O", 0.5241, 0.8643, 0.5897], ["Al", 0.4932, 0.7771, 0.6337], ["O", 0.3818, 0.3478, 0.4805], ["O", 0.311, 0.6997, 0.7998]]}, "definitions": "The barrier for holes is the channel's valence edge less the insulator's, and that for electrons is the insulator's conduction edge less the channel's. By our own rule, the glass's valence edge passes over one filled level for every 20 anions, which in oxides usually puts it 0.2 to 0.7 eV under the highest, and with nitrogen can put it further. Its conduction edge passes over up to as many empty levels that are spread over fewer than ten atoms.", "run_times": ["r²SCAN and HSE06 on the channel's crystal in our DFT code (8 atoms): 64 s on 16 vCPUs (AMD EPYC).", "melt, quench and vibrations of the glass with PET-MAD, 6 runs (124 atoms): 1,336 to 3,092 s each on 4 vCPUs (AMD EPYC, Intel Xeon).", "r²SCAN relaxation of the glass in our DFT code, 6 runs (124 atoms): 96 to 401 s each on 16 vCPUs (AMD EPYC, Intel Xeon).", "levels of the glass in our DFT code, once with HSE06 and twice with dielectric-dependent PBE0, 6 runs (124 atoms): 102 to 258 s each on 16 vCPUs (AMD EPYC, Intel Xeon).", "melt and quench of the insulator on the channel with PET-MAD, 10 runs (289 atoms): 699 to 4,412 s each on 16 vCPUs (AMD EPYC, Intel Xeon).", "r²SCAN relaxation of the stack in our DFT code, 10 runs (289 atoms): 236 to 620 s each on 16 vCPUs (AMD EPYC, Intel Xeon)."]}